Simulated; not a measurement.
{"formula": "HfV4Mn5", "space_group": "P4/mmm", "property": "optical response and colour of a metal", "method": {"name": "r²SCAN", "program": "dft", "known_error": "In our tests on 21 metals, its reflectance near 633 nm missed the measured one by 4 percentage points in the median, but by 19 to 28 in copper, TiN and AuAl₂, and in an earlier test by 38 in VN."}, "notes": ["The spectrum is that of independent particles, without local fields or spin–orbit coupling. The free electrons' damping isn't calculated, but taken as 0.1 eV. The transitions between bands are smeared by 0.1 eV, and their lifetimes, which would smooth peaks and dips, are left out.", "A reflectance is a flat surface's at normal incidence, and the colour is that of its mirror reflection in daylight. They and ε are means over polarisations. The film is free-standing and has that mean ε, and the sunlight is AM1.5G. The sphere is far smaller than the wavelength, and a value for a range is a mean over photon energy. The dip is the lowest clear local minimum from 390 to 750 nm, and its place is only rough.", "These are the figures of the magnetic order that is given, and can change much with that order. The plasma energy and colour can be far off if the moments are false.", "The lowest plasmon is taken as the first energy at which ε₁ rises through zero with an ε₂ under 2, or under 5 if that zero is sharp. The strongest peak of energy loss can lie far higher. Over 8 eV ε₁ often grazes zero, so the plasmon can be many eV wide, and another zero could have counted. Its energy hasn't been tested against measurement.", "The remaining notes are on the crystal's structure and ground state.", "r²SCAN can give a metal moments that are too large, or that the real one lacks, and can choose the wrong order.", "r²SCAN's large moments on V or Mn made several metals' volumes over 5% too large in our tests."], "values": {"unscreened_plasma_energy_of_free_electrons_eV": 3.98, "least_unscreened_plasma_energy_over_polarisations_eV": 2.22, "polarisation_of_plasmon_and_onset": "across c", "lowest_plasmon_eV": 15.56, "interband_onset_eV": null, "reflectance_percent": {"450 nm": 47, "550 nm": 47, "633 nm": 48, "650 nm": 49}, "permittivity_at_633_nm": {"ε1": 4.8, "ε2": 18}, "dip_in_reflectance": {"wavelength_nm": 520, "reflectance_percent": 46}, "interband_ε2": {"0.5 eV": 44, "0.75 eV": 37, "1 eV": 33, "1.25 eV": 25, "1.5 eV": 20, "2 eV": 18, "3 eV": 22, "5 eV": 9.4}, "colour_CIELAB": {"L*": 74, "a*": 2, "b*": -1, "C*": 2}, "sunlight_absorbed_by_an_opaque_piece_percent": 45, "daylight_through_a_10_nm_film_percent": 26, "width_of_hyperbolic_range_eV": 0.0, "absorption_of_a_small_sphere_in_water_um2_per_um3": {"400 to 700 nm": 11, "700 to 1350 nm": 6.0}, "mean_interband_ε2_from_800_to_2500_nm": 31}, "structure": {"cell": {"a": 3.015, "c": 15.697}, "sites": [["Hf", "1a", 0, 0, 0], ["V", "2g", 0, 0, 0.2135], ["V", "2g", 0, 0, 0.4049], ["Mn", "1d", 0.5, 0.5, 0.5], ["Mn", "2h", 0.5, 0.5, 0.1248], ["Mn", "2h", 0.5, 0.5, 0.3111]], "relaxed_in": "r²SCAN", "starting_structure": "a calculated one from the Alexandria database"}, "ground_state": {"method": "r²SCAN", "program": "dft", "energy_above_hull_meV_per_atom": 28, "magnetic_order": "ferrimagnetic"}, "notes_on_the_results": {"notes": ["The free electrons' plasma energy is 3.98 eV (4.6 across c and 2.2 along c). The plasmon is given for light polarised across c, where the crystal conducts best. That polarisation's ε₁ first rises through zero at 1.23 eV, but with an ε₂ of 18 that is too damped to count as a plasmon. The lowest zero that is sharp, or has little loss, is the plasmon at 15.56 eV.", "Up to 8 eV, the mean ε₂ of the transitions between bands has a local peak of 22 at 3.1 eV. For light polarised across c, the ε₂ of the transitions between bands is already over 1 at 0.3 eV, the lowest energy that is looked at, so no onset is given. A clear window, in which it stays under 1 just above the plasmon, is looked for only where the plasmon lies under 5 eV.", "At 633 nm, depending on the polarisation, it reflects 47% across c and 51% along c, a contrast of 4 points.", "The absorption of a small sphere of it in water has no strong, clear peak between 0.5 and 5 eV, but rises to 52 μm² per μm³ by 5 eV. The sphere's plasmon needs ε₁ near −3.5 and a small ε₂.", "From 0.34 eV to 1.11 eV, ε₁ is negative for one polarisation and positive for another, and that is the widest of several such stretches. But to count as hyperbolic it has to be larger in size than ε₂ in both, and no such range is 0.05 eV wide. Within that stretch it comes nearest at 0.64 eV, where ε is −44 + 40i across c and 39 + 48i along c."]}, "run_times": {"this_property": ["r²SCAN single point with independent-particle optics (10 atoms, 676 k-points, 338-point k-mesh for the optics, 178 bands, k·p interpolation between the k-points, spin-polarised): 2.5 min on 16 vCPUs (Intel Xeon)."]}}